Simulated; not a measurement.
{"formula": "La3Co2Sn4", "space_group": "C2/m", "property": "Mössbauer parameters", "of": {"nucleus": "119Sn"}, "method": {"name": "r²SCAN", "program": "dft", "known_error": "In our tests its isomer shifts missed 27 measured ones by 0.12 mm/s on average, and its splittings were typically a quarter off, and too large for tin(II)."}, "notes": ["The parameters are for atoms at rest. Velocities are for the γ ray of 23.87 keV. The splitting has the sign of eQVzz, for the excited level's tabulated quadrupole moment Q of −132 mb (Stone, IAEA, INDC(NDS)-0833, 2021). A site's number counts its element's sites in the structure's order.", "The hyperfine field rests on the calculated magnetic order, leaves out its orbital and dipolar parts, and isn't given as a value. At Sb in Pd₂MnSb it was 15% too large (Phys. Rev. C 13, OSTI 7362589).", "The isomer shift is against CaSnO₃ or SnO₂, from the density at the nucleus by a straight line that is fitted to the measured shifts of 27 sites. How well it ranks similar crystals hasn't been tested.", "Spin–orbit coupling is left out, which can move the gradients at and beside Sn. In our tests it moved some heavy elements' by next to nothing, and Bi's in Bi₂Se₃ by over half.", "The gradients are those of the magnetic state, whose order, uneven filling of the orbitals or slight distortion can give a site a gradient or an asymmetry that the structure's symmetry forbids.", "The remaining notes are on the crystal's structure and ground state.", "r²SCAN puts the magnetic metals Cr, Fe and Co too low in energy beside many of their compounds, so one that has been made can seem unstable, most of all where that element is among its competing phases.", "r²SCAN can give a metal moments that are too large, or that the real one lacks, and can choose the wrong order."], "caution": "The crystal's structure or ground state is in some doubt; see the notes after the results.", "structure": {"cell": {"a": 11.72, "b": 4.623, "c": 8.931, "beta": 105.94}, "sites": [["La", "2a", 0, 0, 0], ["La", "4i", 0.3726, 0, 0.313], ["Co", "4i", 0.3044, 0, 0.628], ["Sn", "4i", 0.0986, 0, 0.3962], ["Sn", "4i", 0.2916, 0, 0.9173]], "relaxed_in": "r²SCAN", "starting_structure": "a calculated one from the Alexandria database"}, "values": {"sites": {"Sn1": {"isomer_shift_mm_per_s": 1.84, "quadrupole_splitting_mm_per_s": -1.17, "Vzz_1e21_V_per_m2": 12.9, "asymmetry": 0.76, "Vzz_axis": "at 67° to its shortest bond (to Co)", "contact_hyperfine_field_T": null}, "Sn2": {"isomer_shift_mm_per_s": 1.99, "quadrupole_splitting_mm_per_s": 1.56, "Vzz_1e21_V_per_m2": -18.8, "asymmetry": 0.01, "Vzz_axis": "at 55° to its shortest bond (to Co)", "contact_hyperfine_field_T": null}}, "mean_isomer_shift_mm_per_s": 1.92}, "ground_state": {"method": "r²SCAN", "program": "dft", "energy_above_hull_meV_per_atom": 75, "magnetic_order": "antiferromagnetic"}, "notes_on_the_results": {"notes": ["At Sn1 the calculation gives a contact hyperfine field of size 1.2 T.", "At Sn2 the calculation gives a contact hyperfine field of size 2.0 T.", "By Löwdin's projections, Sn1's valence shell holds 1.43 s and 3.09 p electrons, of which the p orbital along the axis of Vzz holds 0.92 electrons, and the two across it 1.09 each on average; Sn2's valence shell holds 1.40 s and 2.92 p electrons, of which the p orbital along the axis of Vzz holds 1.13 electrons, and the two across it 0.89 each on average. These counts move charge from anions to cations, so they compare only between sites with like neighbours, and to about 0.03 electron. In our tests such counts followed large changes of a gradient, but not always those of about 10%. In a few test crystals an s electron was worth about +3.6 mm/s of shift, and a p electron −0.4.", "The remaining notes are on the crystal's structure and ground state.", "In its magnetic order, a distortion shifts atoms by up to 0.03 Å, which is averaged out in the structure that is given."]}, "run_times": {"this_property": ["r²SCAN single point with electric field gradients, 2 runs (18 atoms, spin-polarised): 2.4 min (240 k-points) and 5.3 min (490 k-points) on 16 vCPUs (AMD EPYC).", "r²SCAN single point (18 atoms, 240 k-points, spin-polarised): 3.3 min on 16 vCPUs (AMD EPYC).", "Together these used 2.9 vCPU-hours."]}}